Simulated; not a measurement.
{"formula": "La3Au5", "space_group": "Fdd2", "property": "electric field gradients and quadrupole couplings", "method": {"name": "r²SCAN", "program": "dft", "known_error": "These runs use's own PAW data, which differ from the ground state's."}, "notes": ["The gradients are for atoms at rest. Vzz is the tensor's principal value of largest size. A coupling is the size of eQVzz/h, for the isotope's tabulated quadrupole moment Q (Stone, IAEA, INDC(NDS)-0833, 2021). A site's number counts its element's sites in the structure's order.", "Spin–orbit coupling is left out, which can move the gradients at and beside Au. In our tests it moved some heavy elements' by next to nothing, and Bi's in Bi₂Se₃ by over half."], "caution": "Some of these results are doubtful; see the notes after them.", "structure": {"cell": {"a": 6.027, "b": 17.724, "c": 15.174}, "sites": [["La", "8a", 0, 0, 0], ["La", "16b", 0.0459, 0.1661, 0.508], ["Au", "8a", 0, 0, 0.4388], ["Au", "16b", 0.0403, 0.1639, 0.0856], ["Au", "16b", 0.0908, 0.1913, 0.9002]], "relaxed_in": "r²SCAN", "starting_structure": "a calculated one from the Alexandria database"}, "values": {"sites": {"La1": {"Vzz_1e21_V_per_m2": 5.57, "asymmetry": 0.37, "isotope": "139La", "quadrupole_coupling_size_MHz": 27.7, "highest_NQR_line_MHz": 5.86}, "La2": {"Vzz_1e21_V_per_m2": 4.92, "asymmetry": 0.64, "isotope": "139La", "quadrupole_coupling_size_MHz": 24.5, "highest_NQR_line_MHz": 5.03}, "Au1": {"Vzz_1e21_V_per_m2": 25.1, "asymmetry": 0.61, "Vzz_axis": "at 88° to its shortest bond (to Au)", "isotope": "197Au", "quadrupole_coupling_size_MHz": 332, "highest_NQR_line_MHz": 176}, "Au2": {"Vzz_1e21_V_per_m2": 28.1, "asymmetry": 0.44, "Vzz_axis": "at 87° to its shortest bond (to Au)", "isotope": "197Au", "quadrupole_coupling_size_MHz": 372, "highest_NQR_line_MHz": 192}, "Au3": {"Vzz_1e21_V_per_m2": -25.9, "asymmetry": 1.0, "isotope": "197Au", "quadrupole_coupling_size_MHz": 342, "highest_NQR_line_MHz": 197}}}, "ground_state": {"method": "r²SCAN", "program": "dft", "energy_above_hull_meV_per_atom": 42, "magnetic_order": "none"}, "notes_on_the_results": {"notes": ["By Löwdin's projections in the DFT code, Au1's d orbitals hold 9.61 electrons, and dxy + dx²−y² − (dxz + dyz)/2 − dz² is +0.01, with z along the axis of Vzz; Au2's d orbitals hold 9.62 electrons, and dxy + dx²−y² − (dxz + dyz)/2 − dz² is +0.02, with z along the axis of Vzz; Au3's d orbitals hold 9.64 electrons, and dxy + dx²−y² − (dxz + dyz)/2 − dz² is −0.02, with z along the axis of Vzz. These counts move charge from anions to cations, so they compare only between sites with like neighbours, and to about 0.03 electron. A positive imbalance makes Vzz more positive, but uneven p orbitals, which aren't counted, often outweigh it.", "The gradient at Au1, Au2 and Au3 is less sure than the known error says. Those of linear gold(I) were 11 to 38% too small, and those of square-planar gold(III) up to 1.9 mm/s off, most of all where the measured one is near zero.", "At La1 and La2, a coarser mesh of k-points may change the gradient by up to a quarter, or by 0.04 × 10²¹ V/m² where it is small.", "Where the asymmetry is near 1, Vzz's sign and axis say little."]}, "run_times": {"this_property": ["r²SCAN single point with electric field gradients (16 atoms, 648 k-points): 2.2 min on 16 vCPUs (Intel Xeon).", "r²SCAN single point with electric field gradients on a coarser k-mesh as a check (16 atoms, 256 k-points): 1.8 min on 4 vCPUs (Intel Xeon).", "r²SCAN single point (16 atoms, 256 k-points): 52 s on 16 vCPUs (AMD EPYC).", "Together these used 56 vCPU-minutes."]}}